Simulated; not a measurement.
{"formula": "NiInCr4S8", "space_group": "F-43m", "property": "refractive index and optical absorption", "method": {"name": "r²SCAN by independent particles, moved to HSE06's gap, without excitons, local fields, phonons or spin–orbit coupling", "program": "dft", "known_error": "We have no test on magnets, and in our tests on 54 other crystals with direct gaps over 1.2 eV, it missed the refractive index measured below the gap by 3% on average."}, "notes": ["In a magnet one shift for all transitions is crude, and those within an ion's own shell, which colour many such crystals, are missing. Its magnetic order, with its orbitals, has less symmetry than the given structure, and so adds to any difference between polarisations. Domains, or warmth, would average that part out.", "Spin–orbit coupling, which is left out, may change the gap and this spectrum.", "HSE06 can open a false gap in a magnetic chalcogenide, pnictide or intermetallic compound of V, Cr, Fe, Co or Ni that is really a metal, or make a real gap far too wide: in one of our tests three times the measured one.", "The onsets share the error of HSE06's gap. In our tests on 44 magnetic insulators of 3d metals, HSE06 missed the measured gap, mostly an edge of absorption, by 0.7 eV on average, and was usually too wide.", "The remaining notes are on the crystal's structure and ground state.", "r²SCAN's large moments can open a gap in a chalcogenide or pnictide of Fe, Co or Ni that is really a metal, as FeSe is, though a real gap may also be over twice as wide.", "r²SCAN can choose the wrong magnetic order, or give one to a crystal that really has none."], "caution": "Some of these results are doubtful; see the notes after them.", "values": {"refractive_index_at_long_wavelengths": 3.08, "electronic_permittivity": 9.5, "refractive_index_at_589_nm": 3.23, "abbe_number": null, "onset_of_direct_absorption_at_1_per_μm_eV": 1.67, "onset_above_band_gap_eV": 0.13, "onset_of_direct_absorption_at_10_per_μm_eV": 1.92, "direct_absorption_at_589_nm_per_μm": 39, "efficiency_of_an_ideal_solar_cell_0.5_μm_thick_by_direct_absorption_percent": 28.7}, "structure": {"cell": {"a": 10.04}, "sites": [["Ni", "4a", 0, 0, 0], ["In", "4c", 0.25, 0.25, 0.25], ["Cr", "16e", 0.6307, 0.6307, 0.6307], ["S", "16e", 0.3898, 0.3898, 0.3898], ["S", "16e", 0.8694, 0.8694, 0.8694]], "relaxed_in": "r²SCAN", "starting_structure": "a calculated one, made by putting other elements into a structure from the Materials Project or the Crystallography Open Database and relaxing it with the learned potential PET-OMat"}, "ground_state": {"method": "r²SCAN", "program": "dft", "energy_above_hull_meV_per_atom": 0, "magnetic_order": "antiferromagnetic"}, "notes_on_the_results": {"notes": ["Every transition is moved up by 0.75 eV, which makes the least direct gap 1.54 eV, as in HSE06. That is also its band gap.", "The transition across r²SCAN's least direct gap is weak: its Kane energy 2|p|²/m is 0.08 eV, as a mean over polarisations. That is summed over the 2 transitions within about 0.03 eV of the lowest. The first transition at that point whose mean Kane energy is 1 eV or more lies 2.19 eV higher.", "Some polarisation reaches 1 per μm at 1.57 eV, and at 1.67 eV all of them do, a spread of 0.10 eV. In between, the strongest absorption falls back to 0.93 per μm, at 1.66 eV.", "Up to 9 eV, the mean ε₂, smoothed, has peaks of 9.0 at 2.1 eV, 8.7 at 3.7 eV and 10 at 4.5 eV.", "Light of 589 nm lies above the direct gap, so the index there is the real part of a complex one, which we haven't tested and which can change fast with the wavelength. The mean index doesn't rise from 656 nm to 486, where it is 4.18 and 3.20, so it has no Abbe number.", "Sunlight (AM1.5G) offers 27.7 mA/cm² above the band gap of 1.54 eV, of which a film 500 nm thick on a mirror, with no reflection at its front, absorbs 25.1. With only the radiative loss of a perfect absorber with that gap, a film's efficiency would be 28.7%.", "The order of its spins splits polarisations that the given structure makes alike, so the spread of the onsets is unsure, and the birefringence may owe something to that order.", "The remaining notes are on the crystal's structure and ground state.", "In its magnetic order, a distortion strains the crystal by up to 2.1% and shifts atoms by up to 0.08 Å, which is averaged out in the structure that is given."]}, "run_times": {"this_property": ["HSE06 single point with band energies (28 atoms, 3×3×3 k-mesh, bands at 7 k-points, spin-polarised): 1.7 min on 32 vCPUs (AMD EPYC).", "r²SCAN single point with independent-particle optics, 2 runs (28 atoms, 72 k-points, spin-polarised): 64 s (1 k-point for the optics, 88 empty bands) and 31 min (150 empty bands) on 16 vCPUs (AMD EPYC).", "Together these used 9.4 vCPU-hours."]}}